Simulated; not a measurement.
{"what": "The least recoil energy that knocks F off a surface, as in sputtering and in the ion step of plasma atomic layer etching", "surface": "Si(111), with one H on each top Si atom, then modified (H replaced by F: 1 in the cell, or 0.9 per nm²)", "kick": "It's given to the F atom, along the outward normal.", "series": "Other records change the material, its ending, the modifier, its coverage, the kicked atoms or the angle.", "method": "Born–Oppenheimer molecular dynamics in plane-wave PAW DFT, with r²SCAN in VASP, a cutoff of 400 eV and no dipole correction. It has a shifted 2×2 mesh, Gaussian smearing of 0.08 eV, whose free energy it follows, and the PAW files F, H and Si.", "search": "The kicked atoms are given one common velocity, and the rest start still, at 0 K. Velocity Verlet moves them on VASP's forces, with no thermostat and a time step that keeps each move under about 0.1 Å. As bonds stretch, the electrons are solved again from spin-polarised starts, and a lower state is taken. A trial near the threshold then goes back to about where that state became the lower. The energy that it still gains is added to the outward motion of the kicked atoms and their ligands. A trial ends once the leading atom has turned back, or has come clear, with whatever it carries, by 2.5 Å more than the covalent radii's sum and at least 4 Å, or by 0.8 Å less once it's over the whole slab and pulled by under 0.2 eV/Å. One that does neither in 1.6 ps or 700 steps, or that nears the slab's next image, counts as not leaving. One that is clear counts as leaving if it has energy to spare. That is its kinetic energy along the normal, less the binding that remains and the numerical drift of the total energy, of which a hot molecule, or one with atoms that weren't kicked, is charged only its rise's share. The binding comes from the slab and the fragment calculated apart, each neutral and as it stands. Kicks are tried until one that takes it off and one that doesn't lie within 6%. That assumes that a stronger kick never does less, which can fail where the atom runs into others or can take them with it. Where that seemed likely, a weaker kick was tried too.", "limits": "This is one site and one direction, and counts only the first flight. What leaves is taken to be neutral, and the electrons stay in their lowest state that was found. Their total spin is free to change, which a real flight may be too quick for, and would then cost more. There are no vibrations, which would spread the threshold, and no spin–orbit coupling, which would lower it for a heavy open-shell atom. It isn't the ion energy at which sputtering begins, since an ion passes on only part of its energy, and that has to be turned outwards.", "check_against_measurements": "Three thresholds in r²SCAN were checked against electron-beam damage. A threshold's largest part is the energy to free an atom, which was checked by 24 elements' cohesive energies, without zero-point or spin–orbit terms. In r²SCAN those are a mean of 0.36 eV (6%) off, and the differences between elements 0.51 eV (25%), of which 94% have the right sign. The three thresholds meet the marks that were set beforehand, but those differences miss theirs, of 20%, so a comparison between elemental solids is rough. Its bonds to other elements weren't checked.", "slab": "FH₁₇Si₅₄, over 115 Å². The slab was cut from the bulk crystal, with 3 bilayers and an H-capped back. The lowest bilayer and its H are held. The modified layer is the lowest, in r²SCAN+rVV10 in our DFT code, of those that learned potentials proposed after 4,498 trial structures. A plasma leaves a layer that is less ordered, and often thicker. Its lattice is r²SCAN+rVV10's, from our DFT code. Its free atoms were relaxed in r²SCAN in VASP, to a largest force of 0.02 eV/Å.", "threshold_in_r²SCAN": {"eV": 6.5, "between_eV": [6.293, 6.639], "found": "where the spare energy vanishes, by interpolation", "the_F_leaves_just_above_it_as": "F", "ratio_to_the_frozen_removal_energy": 1.12}, "the_kicked_atoms": {"about": "In r²SCAN, before the kick. Bonds are judged by distance, up to 1.25 times the covalent radii's sum, but none is counted between a compound's cations, and only one for an H on a non-metal. Bader's charges scatter by about 0.1 e between like atoms, and divide a bond between the host's own atoms unreliably.", "kicked_mass_Da": 19.0, "depth_of_the_F_under_the_highest_atom_Å": 0.0, "bonds_to_the_rest_Å": {"F–Si": [1.63]}, "Bader_charges_e": {"the_kicked_F": -0.86, "mean_of_the_atoms_that_hold_it": {"Si": 0.65}}, "the_slab's_gap_on_these_k_points_eV": 1.45}, "frozen_removal_energy": {"about": "The energy to take the kicked atoms far away with every atom frozen, theirs and the slab's, as single points on the r²SCAN structure. The slab and the free atoms are each neutral, and each the lowest that a few starting spins led to. The other methods start from r²SCAN's electronic states, and only rVV10 has long-range dispersion. Nothing relaxes, so it's more than a desorption energy.", "eV": {"r²SCAN": 5.82, "r²SCAN+rVV10": 5.86, "PBEsol": 6.18, "RPBE": 5.6, "HSE06": 5.71}, "the_methods": "agree that it costs energy", "spread_eV": 0.59, "spread_%_of_r²SCAN's": 10.1, "moments_in_r²SCAN_μB": {"free F": 1, "the slab that is left": 1.0}}, "trials_in_r²SCAN": [{"kick_eV": 6.293, "outcome": "F comes clear, but would fall back", "after_fs": 79, "steps_calculated": 56, "highest_rise_Å": 3.01, "kinetic_energy_along_the_normal_eV": 0.46, "binding_that_remains_eV": 0.71, "spare_eV": -0.26, "gained_by_changes_of_spin_state_eV": 0.02, "drift_of_the_total_energy_%_of_the_kick": 0.2}, {"kick_eV": 6.639, "outcome": "F leaves", "after_fs": 66, "steps_calculated": 48, "highest_rise_Å": 3.0, "kinetic_energy_along_the_normal_eV": 0.88, "binding_that_remains_eV": 0.7, "spare_eV": 0.17, "gained_by_changes_of_spin_state_eV": 0.02, "drift_of_the_total_energy_%_of_the_kick": 0.1}, {"kick_eV": 8.448, "outcome": "F leaves", "after_fs": 45, "steps_calculated": 34, "highest_rise_Å": 2.96, "kinetic_energy_along_the_normal_eV": 2.89, "binding_that_remains_eV": 0.68, "spare_eV": 2.22, "gained_by_changes_of_spin_state_eV": 0.06, "drift_of_the_total_energy_%_of_the_kick": 0.0}], "the_slowest_flight_that_left": {"about": "In r²SCAN, after the kick of 6.639 eV. The rise, the kinetic energy and the pull are along the normal, for the centre of mass of the kicked atoms with any ligands that hung on them, less any that have broken away. Their moment is that within the PAW spheres, which hold only part of it.", "columns": ["fs", "rise_Å", "kinetic_energy_eV", "the_cell's_potential_energy_eV", "pull_back_eV_per_Å", "moment_μB"], "rows": [[6.88, 0.53, 5.0, 1.62, 3.9, 0.0], [15.17, 1.06, 3.19, 3.27, 2.87, 0.0], [24.17, 1.52, 2.06, 4.31, 2.07, 0.0], [36.17, 2.01, 1.37, 5.06, 0.98, 0.44], [51.17, 2.53, 1.04, 5.44, 0.36, 0.5]], "hardest_pull_eV_per_Å": 3.93, "at_a_rise_of_Å": 0.45, "as_F_comes_clear": {"angle_from_the_normal_deg": 1, "kinetic_energy_of_its_sideways_motion_eV": 0.0, "kinetic_energy_of_the_slab_eV": 0.21, "largest_move_of_an_atom_of_the_slab_Å": 0.44}}, "least_energy_of_a_particle_that_could_give_the_kick": {"about": "By the kinematics of one elastic head-on collision, from the r²SCAN threshold. They hold only for one direct hit from behind the atom, as by an electron that has crossed a thin foil, and aren't thresholds for a plasma's ions.", "an_ion_eV": {"He": 11.3, "Ne": 6.51, "Ar": 7.44, "Kr": 10.8, "Xe": 14.7}, "an_electron_keV": 53.5}, "tests_of_the_method": {"The frozen removal energy in r²SCAN on a Γ-centred 3×3 mesh": {"eV": 5.82, "difference_eV": 0.0, "difference_%": 0.0}}, "structure": {"about": "In Å, with atoms counted from 0.", "cell": [[11.531, 0.0, 0.0], [-5.766, 9.986, 0.0], [0.0, 0.0, 24.1]], "symbols": ["Si", "Si", "Si", "Si", "Si", "Si", "Si", "Si", "Si", "Si", "Si", "Si", "Si", "Si", "Si", "Si", "Si", "Si", "H", "H", "H", "H", "H", "H", "H", "H", "H", "Si", "Si", "Si", "Si", "Si", "Si", "Si", "Si", "Si", "Si", "Si", "Si", "Si", "Si", "Si", "Si", "Si", "Si", "Si", "Si", "Si", "Si", "Si", "Si", "Si", "Si", "Si", "Si", "Si", "Si", "Si", "Si", "Si", "Si", "Si", "Si", "H", "H", "H", "H", "H", "H", "H", "F", "H"], "positions": [[1.922, 7.767, 3.496], [5.766, 1.11, 3.496], [3.844, 4.438, 3.496], [5.766, 7.767, 3.496], [9.609, 1.11, 3.496], [7.687, 4.438, 3.496], [-1.922, 7.767, 3.496], [1.922, 1.11, 3.496], [0.0, 4.438, 3.496], [0.0, 6.658, 4.28], [3.844, 0.0, 4.28], [1.922, 3.329, 4.28], [3.844, 6.658, 4.28], [7.687, 0.0, 4.28], [5.766, 3.329, 4.28], [-3.844, 6.658, 4.28], [0.0, 0.0, 4.28], [-1.922, 3.329, 4.28], [1.922, 7.767, 2.0], [5.766, 1.11, 2.0], [3.844, 4.438, 2.0], [5.766, 7.767, 2.0], [9.609, 1.11, 2.0], [7.687, 4.438, 2.0], [-1.922, 7.767, 2.0], [1.922, 1.11, 2.0], [0.0, 4.438, 2.0], [3.841, 6.658, 6.628], [7.685, 0.002, 6.629], [5.765, 3.329, 6.629], [-3.843, 6.658, 6.628], [-5.767, 9.99, 6.628], [-1.923, 3.33, 6.629], [-0.001, 6.659, 6.629], [3.844, 0.002, 6.629], [1.921, 3.33, 6.629], [1.921, 5.549, 7.416], [-0.001, 8.878, 7.417], [3.843, 2.221, 7.418], [5.765, 5.55, 7.411], [3.844, 8.877, 7.411], [7.687, 2.221, 7.418], [-1.922, 5.549, 7.416], [-3.845, 8.877, 7.411], [0.0, 2.221, 7.416], [5.764, 5.542, 9.765], [3.835, 8.883, 9.764], [7.686, 2.221, 9.77], [-1.923, 5.55, 9.768], [-3.838, 8.883, 9.764], [-0.001, 2.222, 9.768], [1.921, 5.55, 9.768], [-0.001, 8.879, 9.769], [3.842, 2.221, 9.77], [3.841, 4.439, 10.533], [1.919, 7.768, 10.532], [5.765, 1.111, 10.532], [7.689, 4.44, 10.533], [5.765, 7.769, 10.498], [9.608, 1.114, 10.532], [-0.001, 4.44, 10.53], [-1.921, 7.768, 10.532], [1.921, 1.114, 10.532], [3.843, 4.438, 12.025], [5.765, 1.112, 12.025], [7.686, 4.439, 12.025], [9.607, 1.112, 12.025], [-0.001, 4.44, 12.024], [-1.921, 7.77, 12.025], [1.923, 1.113, 12.025], [5.765, 7.768, 12.124], [1.919, 7.77, 12.025]], "held_atoms": [0, 1, 2, 3, 4, 5, 6, 7, 8, 9, 10, 11, 12, 13, 14, 15, 16, 17, 18, 19, 20, 21, 22, 23, 24, 25, 26], "kicked_atoms": [70], "direction_of_the_kick": [0, 0, 1], "moves_of_over_0.2_Å_by_the_end_of_the_trial_at_6.639_eV": {"Si 45": [0.0, 0.1, 0.19], "Si 46": [0.09, -0.05, 0.19], "Si 49": [-0.09, -0.05, 0.19], "Si 58": [0.0, 0.0, 0.44], "F 70": [0.0, -0.01, 3.0]}}, "run_times": ["r²SCAN relaxation in VASP (72 atoms): 227 s on 32 vCPUs (AMD EPYC).", "single point in VASP (r²SCAN), 7 runs (71 to 72 atoms): 59 to 283 s each on 32 vCPUs (AMD EPYC, Intel Xeon).", "single points of a free atom or molecule in VASP, in several spin states (r²SCAN) (1 atoms): 45 s on 16 vCPUs (AMD EPYC).", "a leg of a r²SCAN trajectory in VASP, 6 runs (72 atoms): 873 to 4,875 s each on 32 vCPUs (AMD EPYC, Intel Xeon).", "single points in VASP (r²SCAN, r²SCAN+rVV10, PBEsol, RPBE), 2 runs (71 to 72 atoms): 188 to 201 s each on 32 vCPUs (AMD EPYC, Intel Xeon).", "single points of a free atom or molecule in VASP, in several spin states (r²SCAN, r²SCAN+rVV10, PBEsol, RPBE) (1 atoms): 59 s on 16 vCPUs (AMD EPYC).", "r²SCAN single point in VASP, with Bader's charges by critic2 (72 atoms): 163 s on 32 vCPUs (Intel Xeon).", "single points in VASP (r²SCAN, HSE06), 2 runs (71 to 72 atoms): 733 to 1,264 s each on 32 vCPUs (AMD EPYC).", "single points of a free atom or molecule in VASP, in several spin states (r²SCAN, HSE06) (1 atoms): 47 s on 16 vCPUs (AMD EPYC)."]}